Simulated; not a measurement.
{"formula": "RaCo2(PO4)2", "space_group": "R-3", "property": "refractive index and optical absorption", "method": {"name": "r²SCAN+U by independent particles, moved to HSE06's gap, without excitons, local fields, phonons or spin–orbit coupling", "program": "dft", "known_error": "We have no test on magnets, and in our tests on 54 other crystals with direct gaps over 1.2 eV, it missed the refractive index measured below the gap by 3% on average."}, "notes": ["In a magnet one shift for all transitions is crude, and those within an ion's own shell, which colour many such crystals, are missing.", "The onsets share the error of HSE06's gap. In our tests on 44 magnetic insulators of 3d metals, HSE06 missed the measured gap, mostly an edge of absorption, by 0.7 eV on average, and was usually too wide.", "Coordinates of k are in the reciprocal axes of the conventional cell.", "The remaining notes are on the crystal's structure and ground state.", "Nearly all the compounds of Ra from which the hull is built are copies of like elements' compounds, so a missing competing phase is likelier than usual.", "In our tests on oxides, the gap in r²SCAN with a U missed measured ones by 0.5 eV on average, and was about as often too wide as too narrow.", "r²SCAN+U can choose the wrong magnetic order, or give one to a crystal that really has none."], "caution": "Some of these results are doubtful; see the notes after them.", "structure": {"cell": {"a": 4.878, "c": 23.94}, "sites": [["Ra", "3a", 0, 0, 0], ["Co", "6c", 0, 0, 0.1697], ["P", "6c", 0, 0, 0.4281], ["O", "6c", 0, 0, 0.3647], ["O", "18f", 0.0098, 0.3073, 0.5509]], "relaxed_in": "r²SCAN+U (U = 2.3 eV on Co)", "starting_structure": "a guess, made by putting other elements into another crystal's structure, with its cell estimated from like compounds, by learned potentials and a fit to DFT's volumes"}, "values": {"refractive_index_at_long_wavelengths": 1.74, "electronic_permittivity": 3.04, "refractive_index_at_589_nm": 1.76, "refractive_index_at_589_nm_by_polarisation": {"across c": 1.77, "along c": 1.76}, "birefringence_at_long_wavelengths": 0.01, "birefringence_at_589_nm": 0.011, "abbe_number": 55, "onset_of_direct_absorption_at_1_per_μm_eV": 4.3, "onset_above_band_gap_eV": 0.34, "onset_of_direct_absorption_at_10_per_μm_eV": 5.72, "direct_absorption_at_589_nm_per_μm": 0, "efficiency_of_an_ideal_solar_cell_0.5_μm_thick_by_direct_absorption_percent": 0.0}, "ground_state": {"method": "r²SCAN+U", "program": "dft", "energy_above_hull_meV_per_atom": 0, "magnetic_order": "ferromagnetic", "kind_of_order_is_decided_in_this_method": false}, "notes_on_the_results": {"notes": ["Those differ slightly, which adds to the error of any difference between the runs, and can by itself fail a check.", "Every transition is moved up by 1.14 eV, which makes the least direct gap 4.30 eV, as in HSE06. The band gap in HSE06 is 3.96 eV, and without phonons nothing is absorbed between the two.", "The transition across r²SCAN+U's least direct gap, at a point near k = (0.31, 0.29, 0.17), is weak: its Kane energy 2|p|²/m is 0.02 eV, as a mean over polarisations (0.03 across c and 0.00 along c). No transition at that point up to 3.0 eV higher has a mean Kane energy of 1 eV.", "Some polarisation reaches 1 per μm at 4.30 eV, and each has done so by 4.90 eV. But they don't all reach it at once until 5.07 eV. By axis, it is first reached at 4.30 eV across c and 4.89 eV along c.", "Up to 11 eV, the mean ε₂, smoothed by 0.1 eV, has peaks of 0.79 at 5.8 eV and 1.3 at 8.0 eV.", "The remaining notes are on the crystal's structure and ground state.", "The magnetic order is undecided, since the lowest states are too close to rank with confidence."]}, "run_times": {"this_property": ["HSE06 single point with band energies (13 atoms, 49 k-points, bands at 5 k-points, spin-polarised): 7.4 min on 16 vCPUs (Intel Xeon).", "PBEsol+U single point, 5 runs (13 atoms, 25 k-points, spin-polarised): 10 s to 1.8 min each on 4 vCPUs (Intel Xeon), summing to 4.6 min.", "PBEsol+U search for the lowest filling of the orbitals (13 atoms, 25 k-points, spin-polarised, light settings): 2.9 min on 4 vCPUs (Intel Xeon).", "HSE06 single point with band energies (13 atoms, 49 k-points, bands at 5 k-points, spin-polarised): 57 s on 16 vCPUs (Intel Xeon).", "r²SCAN+U single point with independent-particle optics, 2 runs (13 atoms, 256 k-points, spin-polarised): 27 s (1 k-point for the optics, 36 empty bands) and 8.4 min (52 empty bands, k·p interpolation between the k-points) on 16 vCPUs (Intel Xeon).", "Together these used 5.1 vCPU-hours."]}}